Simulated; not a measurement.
{"formula": "MgCrB4", "space_group": "I-4m2", "property": "electric field gradients and quadrupole couplings", "method": {"name": "r²SCAN", "program": "dft", "known_error": "In our tests on 74 crystals, none a known magnet or with a U, 83 quadrupole couplings lay typically 10% from the measured ones, but small ones can be far off, and in four salts with nearly degenerate d orbitals Fe's Mössbauer splittings were mostly 1.6 to 3 times too large."}, "notes": ["The gradients are for atoms at rest. Vzz is the tensor's principal value of largest size. A coupling is the size of eQVzz/h, for the isotope's tabulated quadrupole moment Q (Stone, IAEA, INDC(NDS)-0833, 2021). A site's number counts its element's sites in the structure's order.", "The remaining notes are on the crystal's structure and ground state.", "r²SCAN puts the magnetic metals Cr, Fe and Co too low in energy beside many of their compounds, so one that has been made can seem unstable, most of all where that element is among its competing phases.", "r²SCAN can give a metal moments that are too large, or that the real one lacks, and can choose the wrong order."], "caution": "Some of these results are doubtful; see the notes after them.", "structure": {"cell": {"a": 3.076, "c": 10.462}, "sites": [["Mg", "2a", 0, 0, 0], ["Cr", "2c", 0, 0.5, 0.25], ["B", "4e", 0, 0, 0.411], ["B", "4f", 0, 0.5, 0.6691]], "relaxed_in": "r²SCAN", "starting_structure": "a calculated one from the Alexandria database"}, "values": {"sites": {"Mg": {"Vzz_1e21_V_per_m2": -0.21, "asymmetry": 0.02, "isotope": "25Mg", "quadrupole_coupling_size_MHz": 1.01, "highest_NQR_line_MHz": 0.302}, "Cr": {"Vzz_1e21_V_per_m2": -3.25, "asymmetry": 0.74, "isotope": "53Cr", "quadrupole_coupling_size_MHz": 11.8, "highest_NQR_line_MHz": 6.41}, "B1": {"Vzz_1e21_V_per_m2": 0.58, "asymmetry": 0.65, "Vzz_axis": "at right angles to c", "isotope": "11B", "quadrupole_coupling_size_MHz": 0.574, "highest_NQR_line_MHz": 0.307}, "B2": {"Vzz_1e21_V_per_m2": 0.9, "asymmetry": 0.38, "Vzz_axis": "at right angles to c", "isotope": "11B", "quadrupole_coupling_size_MHz": 0.887, "highest_NQR_line_MHz": 0.454}}}, "ground_state": {"method": "r²SCAN", "program": "dft", "energy_above_hull_meV_per_atom": 56, "magnetic_order": "antiferromagnetic"}, "notes_on_the_results": {"notes": ["By Löwdin's projections, B1's p orbital along the axis of Vzz holds 0.97 electrons, and the two across it 0.94 each on average; B2's p orbital along the axis of Vzz holds 0.88 electrons, and the two across it 0.91 each on average. These counts move charge from anions to cations, so they compare only between sites with like neighbours, and to about 0.03 electron. In our tests an imbalance of under 0.2 electron followed the gradient poorly.", "At Mg and Cr, a coarser mesh of k-points may change the gradient by up to a quarter, or by 0.04 × 10²¹ V/m² where it is small.", "The gradients are those of the magnetic state, whose order, uneven filling of the orbitals or slight distortion can give a site a gradient or an asymmetry that the structure's symmetry forbids. Where it makes a site's atoms differ, the largest is given. Vzz runs from +0.84 to +0.90 at B2. An NQR line leaves out the hyperfine field of that order, which would split it.", "The remaining notes are on the crystal's structure and ground state.", "The crystal lies 56 meV per atom above another structure of this formula, one from OQMD in space group Pbam.", "In its magnetic order, a distortion strains the crystal by up to 0.7%, which is averaged out in the structure that is given."]}, "run_times": {"this_property": ["r²SCAN single point with electric field gradients, 2 runs (12 atoms, spin-polarised): 84 s (972 k-points) and 3.8 min (1,980 k-points) on 16 vCPUs (Intel Xeon).", "r²SCAN single point (12 atoms, 1,152 k-points, spin-polarised): 1.8 min on 16 vCPUs (Intel Xeon).", "Together these used 1.9 vCPU-hours."]}}